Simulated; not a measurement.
{"formula": "Sr4SnO6", "space_group": "R-3c", "property": "relaxed structure and formation energy", "method": {"name": "r²SCAN", "program": "dft", "known_error": "On oxides and halides in our tests, it missed measured formation enthalpies by 0.07 eV per atom and volumes by 1% on average. Its competing phases and elements may have used any of our builds. Put on one zero, their energies agreed within 0.13 meV per atom in nine of ten, but about one magnetic run in fifty ended in another state."}, "notes": ["A learned potential took the relaxation's first steps, and DFT finished it. No distortion of lower symmetry was looked for, except any that an order of spins or orbitals brings, so the crystal may be unstable against one.", "The values with spin–orbit coupling rest on a further run, with no atom moved. All the others leave it out.", "The hull is built from a list of measured and predicted phases of these elements, in the same method. Most of those were relaxed by a learned potential and then loosely by DFT, which in a few left the potential's cell as it was.", "A label such as Sr1 counts that element's sites, in the structure's order.", "The formation energy is relative to fcc Sr (ferromagnetic in r²SCAN, unlike the real metal; the moments lower that metal by about 8 meV per Sr atom), grey Sn and O₂ molecules.", "Our list of phases has no other structure of this formula, so none was compared.", "The gap in r²SCAN is typically 20 to 30% too narrow, by our tests."], "structure": {"cell": {"a": 9.895, "c": 12.044}, "sites": [["Sr", "6a", 0, 0, 0.25], ["Sr", "18e", 0.3597, 0, 0.25], ["Sn", "6b", 0, 0, 0], ["O", "36f", 0.0275, 0.1851, 0.3987]], "relaxed_in": "r²SCAN", "before_relaxation": {"source": "a calculated one from the Alexandria database", "space_group": "R-3c", "cell": {"a": 10.019, "c": 12.136}, "sites": [["Sr", "6a", 0, 0, 0.25], ["Sr", "18e", 0.3585, 0, 0.25], ["Sn", "6b", 0, 0, 0], ["O", "36f", 0.0287, 0.186, 0.3981]]}}, "values": {"formation_energy_eV_per_atom": -2.738, "energy_above_hull_meV_per_atom": 25, "cohesive_energy_eV_per_atom": 5.24, "band_gap_eV": 3.74, "gap_is_direct": false, "least_direct_gap_eV": 3.76, "density_g_per_cm3": 5.51, "volume_Å3_per_atom": 15.47, "magnetic_order": "none", "formation_energy_with_spin_orbit_eV_per_atom": -2.737, "band_gap_with_spin_orbit_eV": 3.74, "least_direct_gap_with_spin_orbit_eV": 3.76, "dimensions_of_bonding": 3, "is_polar": false, "nearest_neighbours_Å": {"Sn–O": 2.1, "Sr–O": 2.48}, "neighbours": {"Sr1": "6 O at 2.48 Å [distorted SrO₆ trigonal prism]", "Sr2": "8 O at 2.60 to 2.88 Å", "Sn": "6 O at 2.10 Å [SnO₆ octahedron]", "O": "1 Sn at 2.10 Å and 5 Sr at 2.48 to 2.88 Å"}, "shortest_distances_of_other_pairs_Å": {"Sr–Sn": 3.01, "Sr–Sr": 3.56}, "lowest_mixture_of_other_formulas": [{"formula": "Sr2SnO4", "space_group": "P4_2/ncm", "share_of_atoms": 0.636, "formation_energy_eV_per_atom": -2.642, "structure_is_from": "the Materials Project"}, {"formula": "SrO", "space_group": "Fm-3m", "share_of_atoms": 0.364, "formation_energy_eV_per_atom": -2.976, "structure_is_from": "the Materials Project"}], "energy_above_that_mixture_meV_per_atom": 25}, "notes_on_the_results": {"notes": ["Through its 6 O, Sr1 shares faces with 2 Sn, edges with 9 Sr, and corners with 6 Sr (Sr–O–Sr 169°). Through its 8 O, Sr2 shares faces with 4 Sr and 2 Sn, edges with 7 Sr, and corners with 6 Sr and 2 Sn. Through its 6 O, Sn shares faces with 8 Sr, and corners with 6 Sr.", "The relaxed crystal is itself among the listed phases, one from Alexandria.", "No moments survive from a start with parallel spins.", "The band gap is indirect, from the zone-boundary point k = (0, 1, 0.5) to Γ. The least direct gap lies at Γ. Here k is in the reciprocal axes of the conventional cell."]}, "run_times": {"relaxation_and_ground_state": ["The learned potential PET-MAD, first guess at the structure, which DFT may not use (22 atoms): 11 s on 4 vCPUs (AMD EPYC).", "r²SCAN single point, 3 runs (22 atoms): from 7 s (3×3×3 k-mesh) to 16 s (32 k-points, spin-polarised) on 4 vCPUs (AMD EPYC), summing to 36 s.", "r²SCAN relaxation (22 atoms, 32 k-points, 4 steps): 17 s on 4 vCPUs (AMD EPYC).", "r²SCAN single point with band energies (22 atoms, 32 k-points, bands at 43 k-points): 9 s on 16 vCPUs (AMD EPYC).", "r²SCAN single point with band energies (22 atoms, 32 k-points, bands at 19 k-points): 13 s on 4 vCPUs (AMD EPYC).", "r²SCAN+SOC single point with band energies (22 atoms, 3×3×3 k-mesh, bands at 9 k-points): 13 s on 16 vCPUs (AMD EPYC).", "Together these used 11 vCPU-minutes."]}}